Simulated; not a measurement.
{"formula": "Ba3Sc2Cr2As2O5", "space_group": "I4/mmm", "property": "band gap", "method": {"name": "HSE06, without phonons or spin–orbit coupling", "program": "dft", "known_error": "In our tests HSE06 left no gap in two magnets that are measured to have one of about 1 eV or more."}, "notes": ["The calculation keeps the crystal's symmetry, so it could miss a gap that needs orbitals or charges to order, or atoms to pair.", "The remaining notes are on the crystal's structure and ground state.", "Without a U, r²SCAN can turn an insulating oxide or halide with moments into a metal.", "r²SCAN can give a metal moments that are too large, or that the real one lacks, and can choose the wrong order."], "structure": {"cell": {"a": 4.157, "c": 29.083}, "sites": [["Ba", "2a", 0, 0, 0], ["Ba", "4e", 0, 0, 0.1365], ["Sc", "4e", 0, 0, 0.4319], ["Cr", "4d", 0, 0.5, 0.25], ["As", "4e", 0, 0, 0.3014], ["O", "2b", 0, 0, 0.5], ["O", "8g", 0, 0.5, 0.0777]], "relaxed_in": "r²SCAN", "starting_structure": "a calculated one from the Open Quantum Materials Database"}, "values": {"band_gap_eV": 0.0}, "ground_state": {"method": "r²SCAN", "program": "dft", "energy_above_hull_meV_per_atom": 0, "band_gap_eV": 0.0, "magnetic_order": "antiferromagnetic"}, "run_times": {"this_property": ["HSE06 single point with band energies (14 atoms, 81 k-points, bands at 4 k-points, spin-polarised): 10 min on 16 vCPUs (AMD EPYC).", "PBEsol+U single point, 2 runs (14 atoms, 25 k-points, spin-polarised): 16 to 17 s each on 4 vCPUs (AMD EPYC).", "PBEsol+U search for the lowest filling of the orbitals (14 atoms, 25 k-points, spin-polarised, light settings): 30 s on 4 vCPUs (AMD EPYC).", "HSE06 single point (14 atoms, 81 k-points, spin-polarised): 8.5 min on 16 vCPUs (AMD EPYC).", "Together these used 5.0 vCPU-hours."]}}